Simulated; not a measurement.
{"formula": "GeAt2", "space_group": "R-3m", "property": "refractive index and optical absorption", "method": {"name": "r²SCAN with spin–orbit coupling, by independent particles, with the shift that would give HSE06's gap without the coupling, and without excitons, local fields or phonons", "program": "dft", "known_error": "In our tests it missed 15 measured gaps of compounds of Tl, Pb or Bi by 0.4 eV on average, mostly too low, and eight refractive indices were 4% too high."}, "notes": ["Each transition is smeared by 0.1 eV, which limits how well an onset is placed.", "Local fields would lower the index and the absorption most for light polarised perpendicular to its layers. In our tests on four layered semiconductors, that index less the one within the layers was 0.2 to 0.6 too high, so a large birefringence may be half the real one, and a small one many times too small or of the wrong sign.", "The remaining notes are on the crystal's structure and ground state.", "Nearly all the compounds of At from which the hull is built are copies of like elements' compounds, so a missing competing phase is likelier than usual.", "Spin–orbit coupling, left out unless a result names it, is strong in At. In our r²SCAN tests it raised four astatides' formation energies by 0.2 eV per At atom, lowered KAtF₄'s by as much, and narrowed the astatides' gaps by up to 0.9 eV.", "The gap in r²SCAN+rVV10 is typically 20 to 30% too narrow, by our tests.", "With spin–orbit coupling a gap in r²SCAN+rVV10 is usually too narrow, so it needn't be nearer the real one than the gap without."], "caution": "Some of these results are doubtful; see the notes after them.", "structure": {"cell": {"a": 4.309, "c": 21.278}, "sites": [["Ge", "3a", 0, 0, 0], ["At", "6c", 0, 0, 0.2479]], "relaxed_in": "r²SCAN+rVV10", "starting_structure": "a guess, made by putting other elements into another crystal's structure, with its cell estimated from like compounds, by learned potentials and a fit to DFT's volumes"}, "values": {"refractive_index_at_long_wavelengths": 3.36, "electronic_permittivity": 11.3, "refractive_index_at_589_nm": 4.19, "refractive_index_at_589_nm_by_polarisation": {"across c": 4.45, "along c": 3.65}, "birefringence_at_long_wavelengths": 0.371, "birefringence_at_589_nm": 0.795, "abbe_number": null, "onset_of_direct_absorption_at_1_per_μm_eV": 1.32, "onset_above_band_gap_eV": 0.14, "onset_of_direct_absorption_at_10_per_μm_eV": 1.81, "direct_absorption_at_589_nm_per_μm": 20, "efficiency_of_an_ideal_solar_cell_0.5_μm_thick_by_direct_absorption_percent": 29.1}, "ground_state": {"method": "r²SCAN+rVV10", "program": "dft", "energy_above_hull_meV_per_atom": 0, "magnetic_order": "none"}, "notes_on_the_results": {"notes": ["Every transition is moved up by 0.28 eV, which without the coupling would make the least direct gap 1.79 eV, as in HSE06. The coupling narrows r²SCAN's least direct gap by 0.60 eV, to 0.91 eV, which the shift makes 1.19 eV. It narrows r²SCAN's band gap by 0.57 eV, and the same change turns the 1.76 eV in HSE06 into 1.19 eV.", "Some polarisation reaches 1 per μm at 1.31 eV, and at 1.43 eV all of them do, a spread of 0.12 eV. By axis, it is first reached at 1.31 eV across c and 1.43 eV along c.", "Up to 8 eV, the mean ε₂, smoothed by 0.1 eV, has peaks of 19 at 3.4 eV, 3.5 at 6.4 eV and 4.8 at 7.4 eV.", "Light of 589 nm lies above the direct gap, so the index there is the real part of a complex one, which we haven't tested and which can change fast with the wavelength. The mean index rises by 0.1053 from 656 to 486 nm, for an Abbe number of 30.3, which doesn't count, since the crystal absorbs at or near those wavelengths.", "Sunlight (AM1.5G) offers 40.7 mA/cm² above the band gap of 1.19 eV, of which a film 500 nm thick on a mirror, with no reflection at its front, absorbs 35.6. With only the radiative loss of a perfect absorber with that gap, a film's efficiency would be 29.1%.", "Without the coupling, by the same functional and shift, absorption would reach 1 per μm at 2.07 eV, which is 0.31 eV above its band gap of 1.76 eV; the spread between polarisations would be 0.37 eV; at 589 nm the absorption would be 1.1 per μm and the index 3.72; a film's efficiency would be 20.2%."]}, "run_times": {"this_property": ["r²SCAN single point, 2 runs (3 atoms): 4 s (108 k-points) and 8 s (392 k-points) on 4 vCPUs (Intel Xeon).", "r²SCAN single point with band energies, 3 runs (3 atoms, 108 k-points): from 4 s (bands at 11 k-points) to 8 s (bands at 68 k-points) on 4 vCPUs (Intel Xeon), summing to 17 s.", "HSE06 single point with band energies (3 atoms, 196 k-points, bands at 2 k-points): 34 s on 16 vCPUs (Intel Xeon).", "r²SCAN+SOC single point with band energies (3 atoms, 108 k-points, with a search for the band edges over many further k-points): 72 s on 4 vCPUs (Intel Xeon).", "r²SCAN+SOC single point with independent-particle optics (3 atoms, 256 k-points, 16,384-point k-mesh for the optics, 40 empty bands): 22 min on 16 vCPUs (Intel Xeon).", "r²SCAN single point with independent-particle optics (3 atoms, 256 k-points, 16,384-point k-mesh for the optics, 20 empty bands): 53 s on 16 vCPUs (AMD EPYC).", "r²SCAN single point with independent-particle optics (3 atoms, 196 k-points, 20 empty bands, k·p interpolation between the k-points): 5.3 min on 4 vCPUs (Intel Xeon).", "Together these used 6.6 vCPU-hours."]}}